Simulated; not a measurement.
{"subject": "A step of wet etching: the Si–O bond of Si(OH)₂F–OSi(OH)₃, attacked in water by HF, with 1 further water molecule", "context": "The cluster is a free molecule that stands for one site of SiO₂, with no lattice to hold it. The etchant is met in dilute HF. Clusters and etchants are crossed systematically, so this needn't be a workable etch, and one step's rate isn't a film's etch rate.", "cluster_smiles": "O[Si](O)(O)[O:2][Si:1](O)(O)F", "etchant_smiles": "[FH:3]", "numbered_atoms": "1 is the centre, 2 leaves it, and 3 or an atom like it attacks. Protons on N, O, S and halogens are free to move, so the names are of the starting forms.", "total_charge": 0, "method": {"search": "A learned potential (OrbMol-v2), with a correction for the solvent that we fitted to DFT, searched at random for the complexes, intermediates and saddles, with protons passing directly or by way of the other molecules. It kept only paths on which the named etchant breaks the named bond, though a water may bind the centre too, and which leave the cluster's other bonds whole. So an attack by another of the molecules, on another bond or on a capping group may be faster. Most of that search ran on a quicker network that we taught to copy the potential, which then refined the lowest. All structures are closed shells, so no path by way of radicals, or of the solid's own electrons and holes, was searched.", "structures_and_vibrations": "B3LYP-D4 in PySCF, in a C-PCM continuum of water with SMD's radii (but at least 2 Å for metals), then converged the lowest candidates, followed each saddle downhill to both its ends by relaxations in short steps, and gave the vibrations, by differences of its forces. Its basis is def2-SVP on H to F, and def2-TZVP on heavier atoms without the main groups' f functions, with diffuse functions on N, chalcogens and halogens. Every structure, vibration and energy here is from DFT or beyond. ", "energies": "Final energies are single points by PySCF, in the def2-TZVPD basis with density fitting, in SMD's continuum of water at 25 °C, with SMD18's radii for Br and I and at least 2 Å for each metal. Elements past Kr have def2's scalar-relativistic core potentials, and there is no other relativity, no spin–orbit coupling and no counterpoise correction. The second continuum is C-PCM, with 1.2 times the van der Waals radii (1.32 Å for H, and at least 2.4 Å for metals) and no surface tensions. The values in a vacuum are on the same structures. There most ions with two or more negative charges don't bind their last electrons, which only the basis holds in. CCSD(T) is a composite estimate of its basis limit in a vacuum, with ωB97M-V's solvation energy added: Hartree–Fock in quadruple zeta, MP2's correlation extrapolated from triple and quadruple zeta (both by PySCF), and Psi4's DLPNO-CCSD(T) less its local MP2 in triple zeta, with its normal cut-offs, but for a tight one on pairs and looser ones on triples. The bases are jun-cc-pV(n+d)Z for H, B to F and Al to Cl, cc-pwCVnZ for the d block, and aug-cc-pwCVnZ less its highest diffuse shell for the heavier p block, with core potentials from Cu on. The d block's outer cores and the heavier p block's d shells are correlated, and other cores are frozen. On 14 small reactions of ours, the local approximation was 0.014 eV (0.6% of their mean size) from canonical CCSD(T) on average, and at most 0.04 eV (3%), and bound every complex a little too weakly.", "charges_and_bond_orders": "Charges, Wiberg's bond orders (both in intrinsic atomic orbitals) and frontier levels are ωB97M-V's in SMD. Atoms are numbered by their lines in that point's own structure, and angles are in degrees.", "free_energies": "A free energy adds to each method's energy the zero-point and thermal terms of a rigid rotor and harmonic oscillator, with Grimme's free-rotor entropy for soft modes, at 1 mol/L. Each state is the lowest arrangement that was found for it, with no symmetry number or entropy of conformers, so values are for one bond. Changes of conformer and of hydrogen bonds, the moves of protons away from an intermediate's centre or within the reactants' and products' complexes, and a metal's uptake of water are all taken to be fast.", "barriers_and_rates": "The barrier is the largest rise in free energy along the path, from the separate reactants, their complex, or any intermediate that is reached before that rise's top. B3LYP-D4, with estimated thermal terms, judges which minima off the path are so reached. But where such a minimum seemed deep enough to raise the barrier, and its way in lay within about 30 kJ/mol of that top, ωB97M-V at 25 °C settles it for all methods. Every method's barrier is along the path that is lowest by ωB97M-V, which needn't be its own lowest. Rates are Eyring's, with no tunnelling or recrossing. The continuum is that of pure water at 25 °C at every temperature, which is a rough stand-in for a hot or concentrated bath, and its own entropy is counted in the energy. Bringing molecules together costs a gas's entropy here, so a barrier from the separate reactants probably grows too fast with temperature, by roughly 15 kJ/mol in 100 K, and these rates give no reliable activation energy."}, "known_errors": "These calculations missed their check against measurements, in every method. On 31 measured rates of molecules in water, ωB97M-V's barriers are 13 kJ/mol (17%) off on average, which is over a hundredfold in rate. It orders 49 of 53 clearly different pairs of molecules' rates rightly, but its differences are about as far off as the measured ones are large. Against 19 etch rates of Si, Ge and their compounds, each taken as one site's barrier, it's 27 kJ/mol (30%) off, and orders only 16 of 21 clear pairs rightly, so it doesn't predict selectivities. Its 22 activation energies are 30 kJ/mol (51%) too low on average. No molecule tested an oxidation, fluoride's attack on Si, or any bond of Si or Ge but Si–O, and nothing tested HfO₂, ZrO₂, a low-k film or any III–V compound but AlN. For Si–O bonds, ωB97M-V's barriers are 13 kJ/mol (19%) too high on average for four methylsiloxanes with H₃O⁺ and OH⁻, but 30 (30%) too low against six etch rates of silica. In our own tests, three new searches in place of the one, with an earlier and less thorough way of following them up, moved 102 barriers by 4 kJ/mol (6%) on average, 13 of them by over 10, and by at most 26. Converging and vibrating the structures again in a triple-zeta basis on every atom moved 21 smaller cases' barriers by 1.2 kJ/mol (1.4%) on average, and by at most 4. The forces leave out the grid's response. Adding it, on a finer grid, moved 34 structures' free energies by 0.3 kJ/mol on average (0.4% of a typical barrier), and by at most 3.", "separate_reactants": {"about": "The zero of every level is the cluster alone at 1 mol/L, and the etchant together with its waters at 1 mol/L, each in the continuum.", "cluster": {"centre": "Si6", "centre's_charge": 2.04, "centre's_neighbours": [{"atoms": "Si6–O5", "group": "O(Si), which leaves", "length_ang": 1.609, "bond_order": 0.73, "charge": -1.03, "hydrogen_bonds_accepted": 0}, {"atoms": "Si6–O7", "group": "OH", "length_ang": 1.621, "bond_order": 0.78, "charge": -0.91, "hydrogen_bonds_accepted": 0, "angle_from_the_leaving_atom": 114}, {"atoms": "Si6–O8", "group": "OH", "length_ang": 1.618, "bond_order": 0.78, "charge": -0.91, "hydrogen_bonds_accepted": 0, "angle_from_the_leaving_atom": 109}, {"atoms": "Si6–F9", "group": "F", "length_ang": 1.608, "bond_order": 0.63, "charge": -0.58, "hydrogen_bonds_accepted": 0, "angle_from_the_leaving_atom": 106}], "highest_filled_eV": -11.588, "lowest_empty_eV": 0.46, "imaginary_modes_counted_as_real_per_cm": ["20i"]}, "etchant_with_its_waters": {"molecules": "HF + H₂O", "highest_filled_eV": -12.33}}, "mechanism": "associative: the centre takes a new group, and the bond breaks afterwards", "lowest_path_found": [{"point": "the reactants' complex", "molecules": "Si₂H₅O₆F + HF + H₂O", "free_energy_at_25_C_kJ_per_mol": {"ωB97M-V": 20.6, "PBE0-D3(BJ)": 16.6, "r²SCAN-D4": 15.1, "LC-ωPBE-D3(BJ)": 24.2, "CCSD(T)": 21.8, "ωB97M-V in C-PCM": 20.2}, "energy_without_thermal_terms_by_ωB97M-V_kJ_per_mol": -35.8, "centre": "Si6", "centre's_charge": 2.02, "centre's_neighbours": [{"atoms": "Si6–O5", "group": "O(Si), which leaves", "length_ang": 1.621, "bond_order": 0.71, "charge": -1.03, "hydrogen_bonds_accepted": 0}, {"atoms": "Si6–O7", "group": "OH", "length_ang": 1.62, "bond_order": 0.78, "charge": -0.92, "hydrogen_bonds_accepted": 0, "angle_from_the_leaving_atom": 113}, {"atoms": "Si6–O8", "group": "OH", "length_ang": 1.614, "bond_order": 0.8, "charge": -0.93, "hydrogen_bonds_accepted": 0, "angle_from_the_leaving_atom": 112}, {"atoms": "Si6–F9", "group": "F", "length_ang": 1.604, "bond_order": 0.62, "charge": -0.59, "hydrogen_bonds_accepted": 0, "angle_from_the_leaving_atom": 107}]}, {"point": "saddle 1", "what": "Between the two ends of its descents, Si6–F10 forms and H17 moves from F10 to O11.", "unstable_mode_per_cm": "194i", "that_mode_mostly_changes": ["Si6–F10", "F10–H17"], "free_energy_at_25_C_kJ_per_mol": {"ωB97M-V": 45.6, "PBE0-D3(BJ)": 46.4, "r²SCAN-D4": 37.5, "LC-ωPBE-D3(BJ)": 48.4, "CCSD(T)": 56.2, "ωB97M-V in C-PCM": 54.0}, "energy_without_thermal_terms_by_ωB97M-V_kJ_per_mol": -13.1, "centre": "Si6", "centre's_charge": 1.97, "centre's_neighbours": [{"atoms": "Si6–O5", "group": "O(Si), which leaves", "length_ang": 1.637, "bond_order": 0.67, "charge": -1.02, "hydrogen_bonds_accepted": 0}, {"atoms": "Si6–O7", "group": "OH", "length_ang": 1.644, "bond_order": 0.75, "charge": -0.91, "hydrogen_bonds_accepted": 0, "angle_from_the_leaving_atom": 117}, {"atoms": "Si6–O8", "group": "OH", "length_ang": 1.641, "bond_order": 0.75, "charge": -0.91, "hydrogen_bonds_accepted": 0, "angle_from_the_leaving_atom": 116}, {"atoms": "Si6–F9", "group": "F", "length_ang": 1.647, "bond_order": 0.55, "charge": -0.63, "hydrogen_bonds_accepted": 0, "angle_from_the_leaving_atom": 99}, {"atoms": "Si6–F10", "group": "F", "length_ang": 2.121, "bond_order": 0.24, "charge": -0.6, "hydrogen_bonds_accepted": 1, "angle_from_the_leaving_atom": 85}], "other_changing_bonds": [{"atoms": "F10–H17", "length_ang": 1.258, "bond_order": 0.3}, {"atoms": "O11–H17", "length_ang": 1.112, "bond_order": 0.52}]}, {"point": "intermediate 1", "what": "an adduct", "molecules": "Si₂H₅O₆F₂⁻ + H₃O⁺", "free_energy_at_25_C_kJ_per_mol": {"ωB97M-V": 33.6, "PBE0-D3(BJ)": 35.1, "r²SCAN-D4": 24.8, "LC-ωPBE-D3(BJ)": 36.7, "CCSD(T)": 42.9, "ωB97M-V in C-PCM": 45.7}, "energy_without_thermal_terms_by_ωB97M-V_kJ_per_mol": -35.7, "centre": "Si6", "centre's_charge": 1.97, "centre's_neighbours": [{"atoms": "Si6–O5", "group": "O(Si), which leaves", "length_ang": 1.675, "bond_order": 0.64, "charge": -1.03, "hydrogen_bonds_accepted": 0}, {"atoms": "Si6–O7", "group": "OH", "length_ang": 1.664, "bond_order": 0.73, "charge": -0.91, "hydrogen_bonds_accepted": 0, "angle_from_the_leaving_atom": 121}, {"atoms": "Si6–O8", "group": "OH", "length_ang": 1.711, "bond_order": 0.61, "charge": -0.83, "hydrogen_bonds_accepted": 1, "angle_from_the_leaving_atom": 115}, {"atoms": "Si6–F9", "group": "F", "length_ang": 1.691, "bond_order": 0.51, "charge": -0.65, "hydrogen_bonds_accepted": 0, "angle_from_the_leaving_atom": 92}, {"atoms": "Si6–F10", "group": "F", "length_ang": 1.731, "bond_order": 0.47, "charge": -0.65, "hydrogen_bonds_accepted": 0, "angle_from_the_leaving_atom": 91}]}, {"point": "saddle 2", "what": "Between the two ends of its descents, H19 moves from O11 to O8.", "unstable_mode_per_cm": "258i", "that_mode_mostly_changes": ["O11–H19", "O8–H19"], "free_energy_at_25_C_kJ_per_mol": {"ωB97M-V": 25.9, "PBE0-D3(BJ)": 26.7, "r²SCAN-D4": 15.7, "LC-ωPBE-D3(BJ)": 28.3, "CCSD(T)": 34.6, "ωB97M-V in C-PCM": 33.7}, "energy_without_thermal_terms_by_ωB97M-V_kJ_per_mol": -35.8, "note": "By ωB97M-V, with the thermal terms, it lies under a neighbouring minimum, and so is no barrier from that side.", "centre": "Si6", "centre's_charge": 1.98, "centre's_neighbours": [{"atoms": "Si6–O5", "group": "O(Si), which leaves", "length_ang": 1.663, "bond_order": 0.66, "charge": -1.03, "hydrogen_bonds_accepted": 0}, {"atoms": "Si6–O7", "group": "OH", "length_ang": 1.657, "bond_order": 0.75, "charge": -0.91, "hydrogen_bonds_accepted": 0, "angle_from_the_leaving_atom": 123}, {"atoms": "Si6–O8", "group": "OH₂", "length_ang": 1.751, "bond_order": 0.54, "charge": -0.74, "hydrogen_bonds_accepted": 0, "angle_from_the_leaving_atom": 114}, {"atoms": "Si6–F9", "group": "F", "length_ang": 1.68, "bond_order": 0.52, "charge": -0.65, "hydrogen_bonds_accepted": 0, "angle_from_the_leaving_atom": 93}, {"atoms": "Si6–F10", "group": "F", "length_ang": 1.715, "bond_order": 0.48, "charge": -0.64, "hydrogen_bonds_accepted": 0, "angle_from_the_leaving_atom": 92}], "other_changing_bonds": [{"atoms": "O8–H19", "length_ang": 1.153, "bond_order": 0.47}, {"atoms": "O11–H19", "length_ang": 1.272, "bond_order": 0.36}]}, {"point": "intermediate 2", "what": "an adduct", "molecules": "Si₂H₆O₆F₂ + H₂O", "free_energy_at_25_C_kJ_per_mol": {"ωB97M-V": 18.4, "PBE0-D3(BJ)": 21.6, "r²SCAN-D4": 14.4, "LC-ωPBE-D3(BJ)": 23.1, "CCSD(T)": 22.6, "ωB97M-V in C-PCM": 20.1}, "energy_without_thermal_terms_by_ωB97M-V_kJ_per_mol": -43.5, "centre": "Si6", "centre's_charge": 2.0, "centre's_neighbours": [{"atoms": "Si6–O5", "group": "O(Si), which leaves", "length_ang": 1.637, "bond_order": 0.68, "charge": -1.03, "hydrogen_bonds_accepted": 0}, {"atoms": "Si6–O7", "group": "OH", "length_ang": 1.648, "bond_order": 0.75, "charge": -0.91, "hydrogen_bonds_accepted": 0, "angle_from_the_leaving_atom": 123}, {"atoms": "Si6–O8", "group": "OH₂", "length_ang": 1.919, "bond_order": 0.38, "charge": -0.7, "hydrogen_bonds_accepted": 0, "angle_from_the_leaving_atom": 86}, {"atoms": "Si6–F9", "group": "F", "length_ang": 1.63, "bond_order": 0.6, "charge": -0.6, "hydrogen_bonds_accepted": 0, "angle_from_the_leaving_atom": 116}, {"atoms": "Si6–F10", "group": "F", "length_ang": 1.677, "bond_order": 0.54, "charge": -0.63, "hydrogen_bonds_accepted": 0, "angle_from_the_leaving_atom": 95}]}, {"point": "saddle 3", "what": "Between the two ends of its descents, H17 moves from O11 to O5 and H18 moves from O8 to O11.", "unstable_mode_per_cm": "111i", "that_mode_mostly_changes": ["O8–H18", "O5–H17", "O11–H17"], "free_energy_at_25_C_kJ_per_mol": {"ωB97M-V": 54.9, "PBE0-D3(BJ)": 56.2, "r²SCAN-D4": 45.5, "LC-ωPBE-D3(BJ)": 58.4, "CCSD(T)": 63.0, "ωB97M-V in C-PCM": 61.1}, "energy_without_thermal_terms_by_ωB97M-V_kJ_per_mol": -4.8, "centre": "Si6", "centre's_charge": 1.97, "centre's_neighbours": [{"atoms": "Si6–O5", "group": "O(Si), which leaves", "length_ang": 1.821, "bond_order": 0.47, "charge": -0.96, "hydrogen_bonds_accepted": 1}, {"atoms": "Si6–O7", "group": "OH", "length_ang": 1.67, "bond_order": 0.69, "charge": -0.89, "hydrogen_bonds_accepted": 1, "angle_from_the_leaving_atom": 89}, {"atoms": "Si6–O8", "group": "OH", "length_ang": 1.67, "bond_order": 0.7, "charge": -0.9, "hydrogen_bonds_accepted": 0, "angle_from_the_leaving_atom": 88}, {"atoms": "Si6–F9", "group": "F", "length_ang": 1.703, "bond_order": 0.52, "charge": -0.64, "hydrogen_bonds_accepted": 0, "angle_from_the_leaving_atom": 179}, {"atoms": "Si6–F10", "group": "F", "length_ang": 1.637, "bond_order": 0.59, "charge": -0.6, "hydrogen_bonds_accepted": 0, "angle_from_the_leaving_atom": 89}], "other_changing_bonds": [{"atoms": "O5–H17", "length_ang": 1.335, "bond_order": 0.3}, {"atoms": "O8–H18", "length_ang": 1.836, "bond_order": 0.07}, {"atoms": "O11–H17", "length_ang": 1.112, "bond_order": 0.52}], "other_imaginary_modes_counted_as_real_per_cm": ["14i"]}, {"point": "intermediate 3", "what": "an adduct", "molecules": "Si₂H₆O₆F₂ + H₂O", "free_energy_at_25_C_kJ_per_mol": {"ωB97M-V": 32.5, "PBE0-D3(BJ)": 37.6, "r²SCAN-D4": 29.6, "LC-ωPBE-D3(BJ)": 36.8, "CCSD(T)": 38.8, "ωB97M-V in C-PCM": 35.3}, "energy_without_thermal_terms_by_ωB97M-V_kJ_per_mol": -23.9, "centre": "Si6", "centre's_charge": 1.99, "centre's_neighbours": [{"atoms": "Si6–O5", "group": "OH(Si), which leaves", "length_ang": 1.963, "bond_order": 0.34, "charge": -0.86, "hydrogen_bonds_accepted": 0}, {"atoms": "Si6–O7", "group": "OH", "length_ang": 1.654, "bond_order": 0.71, "charge": -0.9, "hydrogen_bonds_accepted": 0, "angle_from_the_leaving_atom": 82}, {"atoms": "Si6–O8", "group": "OH", "length_ang": 1.644, "bond_order": 0.75, "charge": -0.91, "hydrogen_bonds_accepted": 0, "angle_from_the_leaving_atom": 89}, {"atoms": "Si6–F9", "group": "F", "length_ang": 1.662, "bond_order": 0.55, "charge": -0.63, "hydrogen_bonds_accepted": 0, "angle_from_the_leaving_atom": 177}, {"atoms": "Si6–F10", "group": "F", "length_ang": 1.625, "bond_order": 0.6, "charge": -0.59, "hydrogen_bonds_accepted": 0, "angle_from_the_leaving_atom": 85}], "imaginary_modes_counted_as_real_per_cm": ["89i"]}, {"point": "saddle 4", "what": "Between the two ends of its descents, Si6–O5 breaks.", "unstable_mode_per_cm": "136i", "that_mode_mostly_changes": ["O5–Si6"], "free_energy_at_25_C_kJ_per_mol": {"ωB97M-V": 32.5, "PBE0-D3(BJ)": 39.0, "r²SCAN-D4": 31.2, "LC-ωPBE-D3(BJ)": 39.6, "CCSD(T)": 38.5, "ωB97M-V in C-PCM": 33.9}, "energy_without_thermal_terms_by_ωB97M-V_kJ_per_mol": -21.4, "centre": "Si6", "centre's_charge": 2.02, "centre's_neighbours": [{"atoms": "Si6–O5", "group": "OH(Si), which leaves", "length_ang": 2.222, "bond_order": 0.22, "charge": -0.88, "hydrogen_bonds_accepted": 0}, {"atoms": "Si6–O7", "group": "OH", "length_ang": 1.629, "bond_order": 0.77, "charge": -0.91, "hydrogen_bonds_accepted": 0, "angle_from_the_leaving_atom": 84}, {"atoms": "Si6–O8", "group": "OH", "length_ang": 1.638, "bond_order": 0.73, "charge": -0.89, "hydrogen_bonds_accepted": 0, "angle_from_the_leaving_atom": 79}, {"atoms": "Si6–F9", "group": "F", "length_ang": 1.61, "bond_order": 0.62, "charge": -0.58, "hydrogen_bonds_accepted": 0, "angle_from_the_leaving_atom": 82}, {"atoms": "Si6–F10", "group": "F", "length_ang": 1.635, "bond_order": 0.58, "charge": -0.61, "hydrogen_bonds_accepted": 0, "angle_from_the_leaving_atom": 179}]}, {"point": "the products' complex", "molecules": "SiH₄O₄ + SiH₂O₂F₂ + H₂O", "free_energy_at_25_C_kJ_per_mol": {"ωB97M-V": 11.7, "PBE0-D3(BJ)": 10.4, "r²SCAN-D4": 5.4, "LC-ωPBE-D3(BJ)": 17.4, "CCSD(T)": 12.5, "ωB97M-V in C-PCM": 13.8}, "energy_without_thermal_terms_by_ωB97M-V_kJ_per_mol": -43.3, "centre": "Si6", "centre's_charge": 2.06, "centre's_neighbours": [{"atoms": "Si6–O5", "group": "OH(Si), which leaves", "length_ang": 3.415, "bond_order": 0, "charge": -0.91, "hydrogen_bonds_accepted": 0}, {"atoms": "Si6–O7", "group": "OH", "length_ang": 1.602, "bond_order": 0.81, "charge": -0.93, "hydrogen_bonds_accepted": 0}, {"atoms": "Si6–O8", "group": "OH", "length_ang": 1.604, "bond_order": 0.81, "charge": -0.93, "hydrogen_bonds_accepted": 0}, {"atoms": "Si6–F9", "group": "F", "length_ang": 1.604, "bond_order": 0.62, "charge": -0.59, "hydrogen_bonds_accepted": 0}, {"atoms": "Si6–F10", "group": "F", "length_ang": 1.603, "bond_order": 0.63, "charge": -0.59, "hydrogen_bonds_accepted": 0}]}], "barrier": {"at_25_C_kJ_per_mol": {"ωB97M-V": 54.9, "PBE0-D3(BJ)": 56.2, "r²SCAN-D4": 45.5, "LC-ωPBE-D3(BJ)": 58.4, "CCSD(T)": 63.0, "ωB97M-V in C-PCM": 61.1}, "range_over_the_methods_kJ_per_mol": 17.5, "that_range_as_percent_of_ωB97M-V's_barrier": 32, "by_ωB97M-V_it_runs": "from the separate reactants to saddle 3", "its_parts_by_ωB97M-V_kJ_per_mol": {"energy_in_a_vacuum": -4.3, "the_continuum": -0.5, "zero_point_energy": 10.3, "thermal_enthalpy": -4.9, "minus_T_times_entropy": 54.2}, "the_same_rise_by_the_structures'_B3LYP-D4_kJ_per_mol": 65.1}, "rates": [{"celsius": 25, "barrier_by_ωB97M-V_kJ_per_mol": 54.9, "log10_of_the_rate_per_second_with_1_mol_per_L_of_etchant": {"ωB97M-V": 3.2, "PBE0-D3(BJ)": 3.0, "r²SCAN-D4": 4.8, "LC-ωPBE-D3(BJ)": 2.6, "CCSD(T)": 1.7, "ωB97M-V in C-PCM": 2.1}, "log10_of_the_dilute_rate_constant_from_the_separate_reactants_by_ωB97M-V_L_per_mol_s": 3.2}, {"celsius": 80, "barrier_by_ωB97M-V_kJ_per_mol": 64.9, "log10_of_the_rate_per_second_with_1_mol_per_L_of_etchant": {"ωB97M-V": 3.3, "PBE0-D3(BJ)": 3.1, "r²SCAN-D4": 4.7, "LC-ωPBE-D3(BJ)": 2.7, "CCSD(T)": 2.1, "ωB97M-V in C-PCM": 2.3}}], "another_path": {"mechanism": "associative: the centre takes a new group, and the bond breaks afterwards", "points": ["the reactants' complex", "saddle 1", "intermediate 1", "saddle 2", "intermediate 2", {"point": "saddle 5", "what": "Between the two ends of its descents, Si6–O5 breaks, H15 moves from O7 to O11 and H18 moves from O11 to O5.", "unstable_mode_per_cm": "112i", "that_mode_mostly_changes": ["O7–H15", "O5–H18", "O11–H18"], "free_energy_at_25_C_kJ_per_mol": {"ωB97M-V": 57.5, "PBE0-D3(BJ)": 59.0, "r²SCAN-D4": 48.0, "LC-ωPBE-D3(BJ)": 61.1, "CCSD(T)": 65.8, "ωB97M-V in C-PCM": 65.1}, "energy_without_thermal_terms_by_ωB97M-V_kJ_per_mol": -1.8, "centre": "Si6", "centre's_charge": 1.97, "centre's_neighbours": [{"atoms": "Si6–O5", "group": "O(Si), which leaves", "length_ang": 1.851, "bond_order": 0.45, "charge": -0.97, "hydrogen_bonds_accepted": 1}, {"atoms": "Si6–O7", "group": "OH", "length_ang": 1.674, "bond_order": 0.69, "charge": -0.89, "hydrogen_bonds_accepted": 1, "angle_from_the_leaving_atom": 87}, {"atoms": "Si6–O8", "group": "OH", "length_ang": 1.654, "bond_order": 0.74, "charge": -0.92, "hydrogen_bonds_accepted": 0, "angle_from_the_leaving_atom": 93}, {"atoms": "Si6–F9", "group": "F", "length_ang": 1.691, "bond_order": 0.52, "charge": -0.64, "hydrogen_bonds_accepted": 0, "angle_from_the_leaving_atom": 176}, {"atoms": "Si6–F10", "group": "F", "length_ang": 1.645, "bond_order": 0.57, "charge": -0.6, "hydrogen_bonds_accepted": 0, "angle_from_the_leaving_atom": 88}], "other_changing_bonds": [{"atoms": "O5–H18", "length_ang": 1.337, "bond_order": 0.29}, {"atoms": "O7–H15", "length_ang": 1.801, "bond_order": 0.08}, {"atoms": "O11–H18", "length_ang": 1.11, "bond_order": 0.52}]}, "the products' complex"], "barrier_at_25_C_kJ_per_mol": {"ωB97M-V": 57.5, "PBE0-D3(BJ)": 59.0, "r²SCAN-D4": 48.0, "LC-ωPBE-D3(BJ)": 61.1, "CCSD(T)": 65.8, "ωB97M-V in C-PCM": 65.1}}, "net_reaction": {"about": "That bond's reaction with the neutral reagent, between separate molecules in the continuum with no explicit water, each at 1 mol/L but for water, which is pure. Against eight measured equilibria, ωB97M-V's net reactions are 28 kJ/mol (109%) too favourable for the four in which HF replaces a borate's OH, and 6 (47%) off on average for the rest. Against the NBS tables (Wagman et al., J. Phys. Chem. Ref. Data 11, Suppl. 2, 1982), ωB97M-V in SMD hydrates a lone HF 14 kJ/mol (43%) too weakly, and a water 4 kJ/mol (16%) too strongly, which by itself makes the side with HF too high.", "smiles": "F + O[Si](O)(O)O[Si](O)(O)F >> O[Si](O)(F)F + O[Si](O)(O)O", "free_energy_at_25_C_kJ_per_mol": {"ωB97M-V": -26.9, "PBE0-D3(BJ)": -25.4, "r²SCAN-D4": -29.9, "LC-ωPBE-D3(BJ)": -23.7, "CCSD(T)": -26.3, "ωB97M-V in C-PCM": -23.3}, "energy_without_thermal_terms_by_ωB97M-V_kJ_per_mol": -18.4}, "other_saddles_or_held_points": {"about": "These are the structures' own B3LYP-D4 energies, with no thermal terms, above the reactants' complex. None is on the paths above.", "list": [{"between": ["the products' complex", "intermediate 1"], "is_a_saddle": true, "energy_kJ_per_mol": 62.6, "changing_bonds_ang": ["O–H 1.70"]}]}, "starts_in_the_search": 11021, "series": ["Si–OSi(OH)₃, with OH or F on the centre, in which what changes is the number of F groups on the centre", "M(OH)₂F–OM(OH)₃, in which what changes is the element M", "Si(OH)₂F–OSi(OH)₃ with each etchant"], "structures_ang": {"the separate cluster": ["O -1.373 -2.008 1.056", "Si -1.193 -0.834 -0.059", "O -0.459 -1.336 -1.431", "O -2.723 -0.322 -0.278", "O -0.245 0.373 0.488", "Si 1.176 1.127 0.499", "O 1.483 1.993 -0.837", "O 2.341 0.025 0.709", "F 1.125 2.130 1.755", "H -0.593 -2.498 1.358", "H -0.848 -2.066 -1.935", "H -2.898 0.391 -0.910", "H 0.929 2.752 -1.075", "H 3.277 0.275 0.660"], "the reactants' complex": ["O -0.453 2.048 0.122", "Si 0.845 1.130 0.585", "O 1.573 1.945 1.786", "O 1.899 0.866 -0.614", "O 0.165 -0.252 1.099", "Si -0.854 -1.492 0.870", "O -2.338 -1.189 1.444", "O -0.894 -1.952 -0.677", "F -0.319 -2.700 1.780", "F -2.824 1.379 0.453", "O 1.224 -1.230 -2.206", "H -0.319 2.933 -0.254", "H 2.462 1.687 2.075", "H 1.712 0.135 -1.257", "H -2.749 -0.347 1.165", "H -0.122 -1.762 -1.269", "H -1.903 1.693 0.311", "H 0.974 -0.993 -3.114", "H 1.922 -1.899 -2.299"], "saddle 1": ["O -0.612 1.184 -2.753", "Si -0.948 0.473 -1.330", "O -1.360 1.678 -0.282", "O -2.162 -0.587 -1.583", "O 0.337 -0.203 -0.633", "Si 1.037 -1.511 0.059", "O 0.114 -2.404 1.086", "O 2.677 -1.512 0.120", "F 0.920 -2.561 -1.205", "F 1.247 -0.254 1.754", "O 0.021 1.765 1.937", "H -0.466 0.640 -3.543", "H -2.126 2.248 -0.452", "H 0.017 -2.025 1.972", "H -2.446 -1.173 -0.864", "H 3.052 -0.950 0.814", "H 0.615 0.829 1.853", "H -0.546 1.835 1.106", "H 0.627 2.527 1.943"], "intermediate 1": ["O -1.322 1.634 -1.640", "Si -0.757 0.103 -1.582", "O 0.898 0.049 -1.755", "O -1.487 -0.596 -2.859", "O -1.060 -0.666 -0.195", "Si -0.784 -0.367 1.429", "O -1.984 0.229 2.416", "O 0.816 -0.675 1.950", "F -1.232 -1.942 1.852", "F -0.244 1.237 1.062", "O 2.537 -0.113 0.246", "H -1.123 2.179 -0.862", "H 1.292 0.415 -2.563", "H -1.264 -1.509 -3.095", "H -2.018 1.196 2.449", "H 0.956 -1.577 2.280", "H 1.966 -0.015 -0.593", "H 2.954 0.751 0.424", "H 1.857 -0.332 1.036"], "saddle 2": ["O -1.341 1.628 -1.678", "Si -0.774 0.098 -1.611", "O 0.870 0.025 -1.785", "O -1.533 -0.614 -2.866", "O -1.089 -0.652 -0.209", "Si -0.788 -0.360 1.400", "O -1.935 0.256 2.426", "O 0.852 -0.733 1.888", "F -1.216 -1.921 1.850", "F -0.176 1.206 1.058", "O 2.566 -0.049 0.323", "H -1.122 2.201 -0.927", "H 1.262 0.378 -2.600", "H -1.305 -1.524 -3.107", "H -1.953 1.223 2.468", "H 1.010 -1.649 2.178", "H 2.048 0.031 -0.524", "H 2.917 0.837 0.516", "H 1.708 -0.383 1.201"], "intermediate 2": ["O -0.444 -2.642 0.916", "Si -0.819 -1.539 -0.224", "O -2.360 -1.821 -0.684", "O 0.262 -1.722 -1.446", "O -0.634 -0.008 0.246", "Si -0.026 1.101 1.285", "O -0.786 2.519 1.642", "O 0.580 2.031 -0.280", "F 1.543 0.922 1.688", "F -0.536 0.311 2.673", "O 1.771 0.518 -2.008", "H -1.022 -2.749 1.687", "H -2.794 -1.205 -1.293", "H 0.322 -2.562 -1.926", "H -1.252 2.520 2.492", "H 1.081 2.851 -0.136", "H 1.091 1.469 -0.961", "H 2.701 0.358 -1.783", "H 1.321 -0.350 -1.888"], "saddle 3": ["O -2.136 1.409 -0.001", "Si -1.584 0.042 -0.706", "O -1.570 0.125 -2.336", "O -2.526 -1.238 -0.316", "O -0.041 -0.222 -0.209", "Si 1.342 0.922 0.095", "O 0.332 1.841 1.056", "O 2.220 -0.390 0.641", "F 2.656 1.972 0.361", "F 1.369 1.282 -1.501", "O 0.697 -2.467 0.366", "H -1.432 1.854 0.524", "H -2.409 0.182 -2.816", "H -2.806 -1.346 0.606", "H 0.734 2.650 1.405", "H 3.124 -0.182 0.921", "H 0.242 -1.493 0.083", "H 1.561 -2.103 0.691", "H 0.226 -2.837 1.136"], "intermediate 3": ["O 1.458 0.790 -1.924", "Si 1.413 0.553 -0.316", "O 1.822 1.999 0.302", "O 2.449 -0.566 0.262", "O -0.148 0.187 0.168", "Si -1.202 -1.370 -0.396", "O 0.212 -1.777 -1.152", "O -2.314 -0.348 -1.047", "F -2.035 -2.736 -0.845", "F -1.344 -1.684 1.191", "O -1.246 1.589 1.986", "H 1.162 0.055 -2.483", "H 2.000 2.083 1.251", "H 2.220 -1.492 0.081", "H 0.210 -2.596 -1.670", "H -2.111 0.597 -1.013", "H -0.863 1.411 2.861", "H -1.110 2.539 1.839", "H -0.574 0.767 0.906"], "saddle 4": ["O 0.450 -1.922 -1.623", "Si 1.128 -1.131 -0.366", "O 2.446 -0.247 -0.756", "O 1.592 -2.342 0.621", "O 0.035 -0.144 0.386", "Si -0.855 1.649 -0.579", "O -0.165 2.446 0.663", "O 0.025 1.043 -1.821", "F -2.219 0.860 -0.248", "F -1.535 2.945 -1.307", "O -1.326 -1.069 2.408", "H -0.005 -1.368 -2.276", "H 2.284 0.553 -1.282", "H 2.090 -2.138 1.425", "H 0.365 1.913 1.274", "H 0.025 1.546 -2.650", "H -1.830 -0.361 2.840", "H -1.995 -1.720 2.139", "H -0.511 -0.512 1.153"], "the products' complex": ["O 0.930 -0.560 -1.528", "Si 0.905 -1.611 -0.256", "O 1.675 -1.036 1.051", "O 1.688 -3.009 -0.571", "O -0.710 -1.786 -0.085", "Si -2.124 1.301 -0.447", "O -1.525 1.267 1.039", "O -1.100 1.179 -1.675", "F -2.923 2.670 -0.696", "F -3.286 0.198 -0.513", "O 1.059 1.557 1.628", "H 1.779 -0.243 -1.872", "H 1.494 -0.101 1.317", "H 1.351 -3.587 -1.272", "H -0.564 1.431 1.239", "H -0.341 0.540 -1.662", "H -1.062 -2.252 0.687", "H 1.204 1.850 2.543", "H 1.548 2.190 1.076"], "saddle 5": ["O -1.411 2.298 0.242", "Si -0.225 1.539 -0.580", "O -0.660 1.706 -2.141", "O 1.269 2.140 -0.267", "O -0.090 -0.040 -0.174", "Si 0.358 -0.824 1.442", "O 0.050 -2.293 0.701", "O 1.841 -0.091 1.474", "F 0.669 -1.586 2.919", "F -0.884 0.014 2.122", "O -0.573 -1.821 -1.755", "H -1.568 2.009 1.155", "H 0.000 1.563 -2.836", "H 1.424 3.095 -0.218", "H -0.450 -2.478 -1.019", "H 1.992 0.603 0.809", "H 0.167 -3.062 1.279", "H -0.398 -0.917 -1.134", "H -1.511 -1.853 -2.022"]}, "run_times": ["search by a learned potential (OrbMol-v2) plus a model of solvation, 2 runs (14 to 19 atoms): 110 to 1,187 s each on 16 vCPUs (AMD EPYC, Intel Xeon).", "convergence of saddles, with the descents to their ends, by B3LYP-D4 in C-PCM water, in PySCF, 7 runs (19 atoms): 293 to 3,750 s each on 8 vCPUs (AMD EPYC).", "relaxation of the lowest candidates by B3LYP-D4 in C-PCM water, in PySCF, 7 runs (14 to 19 atoms): 122 to 370 s each on 8 vCPUs (AMD EPYC).", "vibrations by B3LYP-D4 in C-PCM water, in PySCF, 11 runs (14 to 19 atoms): 184 to 599 s each on 16 vCPUs (AMD EPYC, Intel Xeon).", "def2-TZVPD single points in PySCF, in four functionals in SMD water, and in ωB97M-V also in C-PCM and a vacuum, 17 runs (2 to 19 atoms): 11 to 847 s each on 4 vCPUs (AMD EPYC, Intel Xeon).", "search by a learned potential (OrbMol-v2) plus a model of solvation, 4 runs (2 to 9 atoms): 11 to 243 s each on 4 vCPUs (AMD EPYC).", "relaxation of the lowest candidates by B3LYP-D4 in C-PCM water, in PySCF, 4 runs (2 to 9 atoms): 12 to 57 s each on 4 vCPUs (AMD EPYC).", "vibrations by B3LYP-D4 in C-PCM water, in PySCF, 4 runs (2 to 9 atoms): 7 to 62 s each on 4 vCPUs (AMD EPYC)."]}